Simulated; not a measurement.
{"material": "amorphous Hf₀.₇Sn₀.₃O₂ on 4H-SiC", "family": "amorphous insulators on GaN and silicon carbide", "design": {"channel": "4H-SiC", "host": "Hf", "guest": "Sn", "share": 0.3, "nitrogen": 0}, "what": "one periodic stack of amorphous Hf₀.₇Sn₀.₃O₂ and 4H-SiC(0001), with two interfaces", "formula": "Hf23Sn10C120H24O78Si120", "method": "Quenched from the melt with the learned potential PET-MAD, and partly relaxed in r²SCAN with the channel's inner planes held. The barriers use this stack's line-up, HSE06 edges for the channel, and dielectric-dependent PBE0 edges for the vibrating glass. The channel is two mirrored halves, whose backs are capped with hydrogen and face each other across a gap.", "check_against_measurements": {"summary": "Barriers for holes were compared with 18 photoemission values from three groups, mostly of simple oxides on GaN. A change of insulator within one group's values was 0.63 eV off, against 1.03 eV for predicting no change, but among the metal oxides alone it was hardly better than predicting no change. Barriers for electrons failed the same check (1.6 eV off, no better than no change), and oxynitrides, the interface's own dipole and the other properties are unchecked.", "properties": {"barrier for holes": {"bar": "missed, with an error in a change of 0.63 eV, where 0.5 was allowed and predicting no change gives 1.03", "least_change_taken_as_resolved": "0.65 eV"}}, "failed": {"barrier for electrons": "an error in a change of 1.63 eV, against a bar of 0.50 and 1.60 for predicting no change"}}, "known_limit": "Against 12 measured cases on GaN and SiC, ten of this method's conduction edges were within about 0.8 eV, as often high as low. MgO's was about 3 eV too low, and that of an oxide of Al and Ti 1.5 eV too high. So a change in the barrier for electrons between insulators was no better than predicting none.", "caveats": ["By our own rule, a cell is partly crystallised if its cations' strongest Bragg peak is over half a perfect crystal's. Glassy ones have 0.15 to 0.4 of it, and some lie between.", "The hybrid's gaps of these glasses can miss those of real films by about 2 eV either way. Silica's is 9.9 eV against a measured 8.9 (Afanas'ev and Stesmans, 2000), and MgO's barriers on GaN are 2.3 eV for holes and 0.1 for electrons, against a measured 1.2 and 2.8 (Supardan and colleagues, 2019)."], "against_photoemission": "This very pair wasn't compared. In the check's HfO₂ on 4H-SiC, the insulator's conduction edge over the channel's valence edge is 0.23 eV above one group's measured value, and the barrier for holes is 0.57 eV above one group's measured value. This design may miss by another amount.", "quench_ps": 13.8, "partly_crystallised": false, "strongest_bragg_peak_of_the_cations": 0.212, "barriers_ev": {"electrons": 0.273, "holes": 1.56}, "r2scan_gap_at_one_k_point_ev": 0.038, "largest_force_left_ev_angstrom": 0.083, "structure_from_learned_potential": {"lattice_angstrom": [[9.228, 5.328, 0.0], [-9.228, 5.328, 0.0], [0.0, 0.0, 44.356]], "sites_fractional": [["Si", 0.9992, 0.5009, 0.6194], ["Si", 0.1666, 0.8388, 0.6177], ["Si", 0.0012, 0.0053, 0.6181], ["Si", 0.1675, 0.337, 0.6171], ["Si", 0.3311, 0.6674, 0.6172], ["Si", 0.3359, 0.1717, 0.6176], ["Si", 0.5027, 0.5007, 0.6192], ["Si", 0.6583, 0.8312, 0.6206], ["Si", 0.4966, 0.9987, 0.6173], ["Si", 0.6656, 0.3337, 0.6181], ["Si", 0.8343, 0.6731, 0.6185], ["Si", 0.8346, 0.1706, 0.6192], ["C", 0.1636, 0.6689, 0.604], ["C", 0.3325, 0.0036, 0.6029], ["C", 0.1679, 0.1697, 0.6033], ["C", 0.3355, 0.5017, 0.6035], ["C", 0.4977, 0.8341, 0.6028], ["C", 0.5006, 0.3348, 0.6029], ["C", 0.6662, 0.6691, 0.6042], ["C", 0.8306, 0.0003, 0.6053], ["C", 0.6663, 0.1668, 0.6039], ["C", 0.8335, 0.5031, 0.6045], ["C", 0.0004, 0.8382, 0.6032], ["C", 0.0002, 0.3363, 0.6034], ["Si", 0.1657, 0.6669, 0.5616], ["Si", 0.3331, 0.0006, 0.561], ["Si", 0.1669, 0.167, 0.5612], ["Si", 0.3341, 0.5003, 0.5614], ["Si", 0.5, 0.8334, 0.5612], ["Si", 0.5001, 0.3337, 0.5612], ["Si", 0.6663, 0.6672, 0.5619], ["Si", 0.8323, 0.9995, 0.5622], ["Si", 0.6667, 0.1665, 0.5616], ["Si", 0.8334, 0.5006, 0.5619], ["Si", 0.9999, 0.8341, 0.5613], ["Si", 0.9998, 0.3339, 0.5614], ["C", 0.1667, 0.5, 0.547], ["C", 0.3333, 0.8333, 0.547], ["C", 0.1667, 1.0, 0.547], ["C", 0.3333, 0.3333, 0.547], ["C", 0.5, 0.6667, 0.547], ["C", 0.5, 0.1667, 0.547], ["C", 0.6667, 0.5, 0.547], ["C", 0.8333, 0.8333, 0.547], ["C", 0.6667, 1.0, 0.547], ["C", 0.8333, 0.3333, 0.547], ["C", 0.0, 0.6667, 0.547], ["C", 0.0, 0.1667, 0.547], ["Si", 0.1667, 0.5, 0.5043], ["Si", 0.3333, 0.8333, 0.5043], ["Si", 0.1667, 1.0, 0.5043], ["Si", 0.3333, 0.3333, 0.5043], ["Si", 0.5, 0.6667, 0.5043], ["Si", 0.5, 0.1667, 0.5043], ["Si", 0.6667, 0.5, 0.5043], ["Si", 0.8333, 0.8333, 0.5043], ["Si", 0.6667, 1.0, 0.5043], ["Si", 0.8333, 0.3333, 0.5043], ["Si", 0.0, 0.6667, 0.5043], ["Si", 0.0, 0.1667, 0.5043], ["C", 0.1667, 0.6667, 0.4901], ["C", 0.3333, 0.0, 0.4901], ["C", 0.1667, 0.1667, 0.4901], ["C", 0.3333, 0.5, 0.4901], ["C", 0.5, 0.8333, 0.4901], ["C", 0.5, 0.3333, 0.4901], ["C", 0.6667, 0.6667, 0.4901], ["C", 0.8333, 0.0, 0.4901], ["C", 0.6667, 0.1667, 0.4901], ["C", 0.8333, 0.5, 0.4901], ["C", 0.0, 0.8333, 0.4901], ["C", 0.0, 0.3333, 0.4901], ["Si", 0.1667, 0.6667, 0.4475], ["Si", 0.3333, 0.0, 0.4475], ["Si", 0.1667, 0.1667, 0.4475], ["Si", 0.3333, 0.5, 0.4475], ["Si", 0.5, 0.8333, 0.4475], ["Si", 0.5, 0.3333, 0.4475], ["Si", 0.6667, 0.6667, 0.4475], ["Si", 0.8333, 0.0, 0.4475], ["Si", 0.6667, 0.1667, 0.4475], ["Si", 0.8333, 0.5, 0.4475], ["Si", 0.0, 0.8333, 0.4475], ["Si", 0.0, 0.3333, 0.4475], ["C", 1.0, 0.5, 0.4335], ["C", 0.1667, 0.8333, 0.4335], ["C", 0.0, 0.0, 0.4335], ["C", 0.1667, 0.3333, 0.4335], ["C", 0.3333, 0.6667, 0.4335], ["C", 0.3333, 0.1667, 0.4335], ["C", 0.5, 0.5, 0.4335], ["C", 0.6667, 0.8333, 0.4335], ["C", 0.5, 1.0, 0.4335], ["C", 0.6667, 0.3333, 0.4335], ["C", 0.8333, 0.6667, 0.4335], ["C", 0.8333, 0.1667, 0.4335], ["Si", 1.0, 0.5, 0.3908], ["Si", 0.1667, 0.8333, 0.3908], ["Si", 0.0, 0.0, 0.3908], ["Si", 0.1667, 0.3333, 0.3908], ["Si", 0.3333, 0.6667, 0.3908], ["Si", 0.3333, 0.1667, 0.3908], ["Si", 0.5, 0.5, 0.3908], ["Si", 0.6667, 0.8333, 0.3908], ["Si", 0.5, 1.0, 0.3908], ["Si", 0.6667, 0.3333, 0.3908], ["Si", 0.8333, 0.6667, 0.3908], ["Si", 0.8333, 0.1667, 0.3908], ["C", 0.1667, 0.6667, 0.3766], ["C", 0.3333, 0.0, 0.3766], ["C", 0.1667, 0.1667, 0.3766], ["C", 0.3333, 0.5, 0.3766], ["C", 0.5, 0.8333, 0.3766], ["C", 0.5, 0.3333, 0.3766], ["C", 0.6667, 0.6667, 0.3766], ["C", 0.8333, 0.0, 0.3766], ["C", 0.6667, 0.1667, 0.3766], ["C", 0.8333, 0.5, 0.3766], ["C", 0.0, 0.8333, 0.3766], ["C", 0.0, 0.3333, 0.3766], ["H", 0.1667, 0.6667, 0.3524], ["H", 0.3333, 0.0, 0.3524], ["H", 0.1667, 0.1667, 0.3524], ["H", 0.3333, 0.5, 0.3524], ["H", 0.5, 0.8333, 0.3524], ["H", 0.5, 0.3333, 0.3524], ["H", 0.6667, 0.6667, 0.3524], ["H", 0.8333, 0.0, 0.3524], ["H", 0.6667, 0.1667, 0.3524], ["H", 0.8333, 0.5, 0.3524], ["H", 0.0, 0.8333, 0.3524], ["H", 0.0, 0.3333, 0.3524], ["Si", 0.9983, 0.5015, 0.9995], ["Si", 0.1625, 0.8346, 0.0009], ["Si", 0.0053, 0.0034, 0.002], ["Si", 0.1669, 0.3343, 0.9998], ["Si", 0.3307, 0.6696, 0.9999], ["Si", 0.337, 0.1724, 0.0008], ["Si", 0.4971, 0.506, 0.9984], ["Si", 0.6669, 0.8397, 0.9971], ["Si", 0.4951, 0.9994, 0.998], ["Si", 0.6666, 0.34, 0.999], ["Si", 0.8286, 0.6676, 0.0013], ["Si", 0.8305, 0.1692, 0.9979], ["C", 0.1645, 0.6684, 0.0143], ["C", 0.3319, 0.0016, 0.0139], ["C", 0.1692, 0.1707, 0.015], ["C", 0.3305, 0.5026, 0.0142], ["C", 0.4997, 0.8359, 0.0133], ["C", 0.5018, 0.3406, 0.0138], ["C", 0.6634, 0.6715, 0.0134], ["C", 0.8347, 0.0043, 0.0126], ["C", 0.6636, 0.1682, 0.0126], ["C", 0.8329, 0.5027, 0.0146], ["C", 0.9972, 0.8336, 0.0155], ["C", 0.9981, 0.3331, 0.0132], ["Si", 0.1662, 0.6667, 0.0567], ["Si", 0.3336, 0.0002, 0.0565], ["Si", 0.1673, 0.1677, 0.0571], ["Si", 0.333, 0.5005, 0.0565], ["Si", 0.5003, 0.8338, 0.056], ["Si", 0.5007, 0.3351, 0.0564], ["Si", 0.6655, 0.6677, 0.0562], ["Si", 0.833, 0.0008, 0.056], ["Si", 0.6661, 0.1668, 0.0558], ["Si", 0.8332, 0.5002, 0.0567], ["Si", 0.9995, 0.833, 0.0574], ["Si", 0.9993, 0.3329, 0.0562], ["C", 0.1667, 0.5, 0.0708], ["C", 0.3333, 0.8333, 0.0708], ["C", 0.1667, 1.0, 0.0708], ["C", 0.3333, 0.3333, 0.0708], ["C", 0.5, 0.6667, 0.0708], ["C", 0.5, 0.1667, 0.0708], ["C", 0.6667, 0.5, 0.0708], ["C", 0.8333, 0.8333, 0.0708], ["C", 0.6667, 1.0, 0.0708], ["C", 0.8333, 0.3333, 0.0708], ["C", 0.0, 0.6667, 0.0708], ["C", 0.0, 0.1667, 0.0708], ["Si", 0.1667, 0.5, 0.1135], ["Si", 0.3333, 0.8333, 0.1135], ["Si", 0.1667, 1.0, 0.1135], ["Si", 0.3333, 0.3333, 0.1135], ["Si", 0.5, 0.6667, 0.1135], ["Si", 0.5, 0.1667, 0.1135], ["Si", 0.6667, 0.5, 0.1135], ["Si", 0.8333, 0.8333, 0.1135], ["Si", 0.6667, 1.0, 0.1135], ["Si", 0.8333, 0.3333, 0.1135], ["Si", 0.0, 0.6667, 0.1135], ["Si", 0.0, 0.1667, 0.1135], ["C", 0.1667, 0.6667, 0.1277], ["C", 0.3333, 0.0, 0.1277], ["C", 0.1667, 0.1667, 0.1277], ["C", 0.3333, 0.5, 0.1277], ["C", 0.5, 0.8333, 0.1277], ["C", 0.5, 0.3333, 0.1277], ["C", 0.6667, 0.6667, 0.1277], ["C", 0.8333, 0.0, 0.1277], ["C", 0.6667, 0.1667, 0.1277], ["C", 0.8333, 0.5, 0.1277], ["C", 0.0, 0.8333, 0.1277], ["C", 0.0, 0.3333, 0.1277], ["Si", 0.1667, 0.6667, 0.1703], ["Si", 0.3333, 0.0, 0.1703], ["Si", 0.1667, 0.1667, 0.1703], ["Si", 0.3333, 0.5, 0.1703], ["Si", 0.5, 0.8333, 0.1703], ["Si", 0.5, 0.3333, 0.1703], ["Si", 0.6667, 0.6667, 0.1703], ["Si", 0.8333, 0.0, 0.1703], ["Si", 0.6667, 0.1667, 0.1703], ["Si", 0.8333, 0.5, 0.1703], ["Si", 0.0, 0.8333, 0.1703], ["Si", 0.0, 0.3333, 0.1703], ["C", 1.0, 0.5, 0.1844], ["C", 0.1667, 0.8333, 0.1844], ["C", 0.0, 0.0, 0.1844], ["C", 0.1667, 0.3333, 0.1844], ["C", 0.3333, 0.6667, 0.1844], ["C", 0.3333, 0.1667, 0.1844], ["C", 0.5, 0.5, 0.1844], ["C", 0.6667, 0.8333, 0.1844], ["C", 0.5, 1.0, 0.1844], ["C", 0.6667, 0.3333, 0.1844], ["C", 0.8333, 0.6667, 0.1844], ["C", 0.8333, 0.1667, 0.1844], ["Si", 1.0, 0.5, 0.2271], ["Si", 0.1667, 0.8333, 0.2271], ["Si", 0.0, 0.0, 0.2271], ["Si", 0.1667, 0.3333, 0.2271], ["Si", 0.3333, 0.6667, 0.2271], ["Si", 0.3333, 0.1667, 0.2271], ["Si", 0.5, 0.5, 0.2271], ["Si", 0.6667, 0.8333, 0.2271], ["Si", 0.5, 1.0, 0.2271], ["Si", 0.6667, 0.3333, 0.2271], ["Si", 0.8333, 0.6667, 0.2271], ["Si", 0.8333, 0.1667, 0.2271], ["C", 0.1667, 0.6667, 0.2413], ["C", 0.3333, 0.0, 0.2413], ["C", 0.1667, 0.1667, 0.2413], ["C", 0.3333, 0.5, 0.2413], ["C", 0.5, 0.8333, 0.2413], ["C", 0.5, 0.3333, 0.2413], ["C", 0.6667, 0.6667, 0.2413], ["C", 0.8333, 0.0, 0.2413], ["C", 0.6667, 0.1667, 0.2413], ["C", 0.8333, 0.5, 0.2413], ["C", 0.0, 0.8333, 0.2413], ["C", 0.0, 0.3333, 0.2413], ["H", 0.1667, 0.6667, 0.2654], ["H", 0.3333, 0.0, 0.2654], ["H", 0.1667, 0.1667, 0.2654], ["H", 0.3333, 0.5, 0.2654], ["H", 0.5, 0.8333, 0.2654], ["H", 0.5, 0.3333, 0.2654], ["H", 0.6667, 0.6667, 0.2654], ["H", 0.8333, 0.0, 0.2654], ["H", 0.6667, 0.1667, 0.2654], ["H", 0.8333, 0.5, 0.2654], ["H", 0.0, 0.8333, 0.2654], ["H", 0.0, 0.3333, 0.2654], ["O", 0.7873, 0.7696, 0.7576], ["Hf", 0.3223, 0.4989, 0.9351], ["O", 0.7063, 0.4841, 0.8769], ["O", 0.6152, 0.9386, 0.809], ["O", 0.6209, 0.3398, 0.8222], ["Hf", 0.2523, 0.5179, 0.8035], ["O", 0.3227, 0.6609, 0.6529], ["O", 0.1498, 0.8302, 0.964], ["Sn", 0.6132, 0.2628, 0.8673], ["O", 0.2503, 0.9914, 0.9125], ["O", 0.4055, 0.215, 0.8711], ["O", 0.4567, 0.5811, 0.7869], ["Sn", 0.0001, 0.8459, 0.6809], ["O", 0.1679, 0.8586, 0.6544], ["Hf", 0.8306, 0.6175, 0.745], ["O", 0.5782, 0.4763, 0.7557], ["O", 0.9665, 0.5781, 0.8348], ["Hf", 0.9285, 0.6093, 0.8786], ["Hf", 0.262, 0.7918, 0.9284], ["O", 0.2101, 0.4043, 0.7606], ["O", 0.5167, 0.1806, 0.7084], ["O", 0.8165, 0.2183, 0.7191], ["O", 0.8216, 0.7487, 0.8952], ["Hf", 0.5664, 0.3826, 0.687], ["O", 0.0112, 0.478, 0.7258], ["O", 0.1758, 0.0277, 0.701], ["Sn", 0.4051, 0.8811, 0.7979], ["O", 0.2284, 0.5929, 0.9114], ["O", 0.5664, 0.6862, 0.7135], ["O", 0.7728, 0.2513, 0.7722], ["O", 0.9133, 0.438, 0.8973], ["Hf", 0.4498, 0.7585, 0.6879], ["O", 0.0382, 0.7081, 0.9165], ["Hf", 0.8255, 0.3475, 0.9361], ["O", 0.3518, 0.1835, 0.9644], ["O", 0.2434, 0.3054, 0.9088], ["Sn", 0.9465, 0.3396, 0.6859], ["O", 0.2512, 0.9194, 0.8182], ["O", 0.9937, 0.9189, 0.7986], ["O", 0.032, 0.8368, 0.8569], ["Hf", 0.9606, 0.8162, 0.937], ["O", 0.3037, 0.6044, 0.7167], ["Hf", 0.602, 0.5067, 0.8009], ["O", 0.6594, 0.1852, 0.9088], ["Sn", 0.672, 0.0096, 0.8523], ["O", 0.8671, 0.0189, 0.8345], ["Sn", 0.0756, 0.1227, 0.812], ["O", 0.3726, 0.3568, 0.7082], ["Hf", 0.9863, 0.302, 0.7537], ["O", 0.485, 0.9846, 0.9611], ["O", 0.9889, 0.4877, 0.9631], ["O", 0.771, 0.232, 0.8458], ["Sn", 0.2022, 0.1385, 0.9349], ["O", 0.0057, 0.7302, 0.7148], ["O", 0.2855, 0.6991, 0.7726], ["Hf", 0.1912, 0.2173, 0.6865], ["O", 0.0293, 0.416, 0.7952], ["O", 0.4724, 0.9862, 0.6533], ["Hf", 0.9287, 0.9517, 0.8735], ["O", 0.8473, 0.6934, 0.6547], ["O", 0.3188, 0.6664, 0.9629], ["O", 0.6798, 0.3553, 0.9624], ["O", 1.0, 0.4976, 0.6562], ["O", 0.3419, 0.1782, 0.6551], ["Hf", 0.7773, 0.8996, 0.7897], ["Hf", 0.273, 0.9861, 0.8656], ["O", 0.8434, 0.1817, 0.6554], ["O", 0.0184, 0.018, 0.6551], ["O", 0.803, 0.5349, 0.7877], ["O", 0.0134, 0.0111, 0.9129], ["O", 0.0312, 0.001, 0.9655], ["O", 0.6295, 0.8192, 0.6561], ["O", 0.4637, 0.8477, 0.91], ["Hf", 0.8241, 0.3737, 0.8087], ["O", 0.6607, 0.33, 0.6541], ["Hf", 0.3578, 0.0196, 0.6847], ["O", 0.137, 0.1109, 0.8566], ["Hf", 0.4151, 0.519, 0.7409], ["O", 0.4875, 0.4738, 0.8414], ["O", 0.5954, 0.9551, 0.7048], ["Hf", 0.6411, 0.9933, 0.9305], ["O", 0.9512, 0.1169, 0.7779], ["O", 0.0598, 0.2593, 0.71], ["O", 0.7387, 0.509, 0.7078], ["O", 0.3086, 0.838, 0.7055], ["Hf", 0.3534, 0.6827, 0.8723], ["Hf", 0.3039, 0.3406, 0.8634], ["O", 0.1762, 0.3284, 0.9627], ["O", 0.2307, 0.4797, 0.8523], ["Hf", 0.1706, 0.6823, 0.7344], ["Sn", 0.7542, 0.8894, 0.7142], ["O", 0.2471, 0.3107, 0.8152], ["O", 0.4454, 0.5516, 0.894], ["O", 0.5739, 0.7866, 0.8612], ["O", 0.8247, 0.6749, 0.9646], ["O", 0.3342, 0.7155, 0.8273], ["O", 0.492, 0.0352, 0.8558], ["O", 0.2426, 0.7915, 0.8784], ["O", 0.8157, 0.1716, 0.9598], ["O", 0.7007, 0.9561, 0.7543], ["Sn", 0.6252, 0.0993, 0.7389], ["Sn", 0.0386, 0.7644, 0.811], ["O", 0.7259, 0.7034, 0.8241], ["O", 0.0464, 0.7141, 0.768], ["O", 0.1645, 0.3302, 0.6535], ["O", 0.772, 0.0062, 0.8916], ["O", 0.6747, 0.8655, 0.9604], ["Hf", 0.6295, 0.6324, 0.8678], ["O", 0.4826, 0.5172, 0.9621], ["O", 0.5125, 0.4881, 0.6551], ["O", 0.451, 0.0182, 0.7646]]}, "structure_after_r2scan": {"lattice_angstrom": [[9.228, 5.328, 0.0], [-9.228, 5.328, 0.0], [0.0, 0.0, 44.356]], "sites_fractional": [["Si", 0.0002, 0.4982, 0.62], ["Si", 0.1668, 0.8357, 0.6183], ["Si", 0.0023, 0.0032, 0.6185], ["Si", 0.1681, 0.3347, 0.6176], ["Si", 0.3321, 0.6653, 0.6174], ["Si", 0.3367, 0.1686, 0.618], ["Si", 0.5045, 0.4985, 0.6199], ["Si", 0.6606, 0.8285, 0.6206], ["Si", 0.4979, 0.9966, 0.6179], ["Si", 0.6675, 0.3322, 0.6186], ["Si", 0.836, 0.6705, 0.6191], ["Si", 0.8354, 0.1683, 0.6196], ["C", 0.1629, 0.6657, 0.6043], ["C", 0.3322, 0.9998, 0.6033], ["C", 0.168, 0.1668, 0.6036], ["C", 0.3356, 0.4984, 0.6039], ["C", 0.4979, 0.831, 0.603], ["C", 0.5007, 0.3313, 0.6032], ["C", 0.6664, 0.665, 0.6043], ["C", 0.8303, 0.9968, 0.6055], ["C", 0.6661, 0.1637, 0.6042], ["C", 0.8335, 0.4999, 0.6047], ["C", 0.9999, 0.8349, 0.6035], ["C", 0.9997, 0.333, 0.6036], ["Si", 0.1659, 0.6667, 0.5617], ["Si", 0.3335, 0.0005, 0.5612], ["Si", 0.1674, 0.167, 0.5613], ["Si", 0.3347, 0.5002, 0.5615], ["Si", 0.5006, 0.8335, 0.5612], ["Si", 0.5005, 0.3337, 0.5613], ["Si", 0.667, 0.667, 0.5619], ["Si", 0.8327, 0.9995, 0.5622], ["Si", 0.6671, 0.1666, 0.5617], ["Si", 0.834, 0.5006, 0.5619], ["Si", 0.0004, 0.8341, 0.5614], ["Si", 0.0002, 0.3339, 0.5615], ["C", 0.1667, 0.5, 0.547], ["C", 0.3333, 0.8333, 0.547], ["C", 0.1667, 1.0, 0.547], ["C", 0.3333, 0.3333, 0.547], ["C", 0.5, 0.6667, 0.547], ["C", 0.5, 0.1667, 0.547], ["C", 0.6667, 0.5, 0.547], ["C", 0.8333, 0.8333, 0.547], ["C", 0.6667, 1.0, 0.547], ["C", 0.8333, 0.3333, 0.547], ["C", 0.0, 0.6667, 0.547], ["C", 0.0, 0.1667, 0.547], ["Si", 0.1667, 0.5, 0.5043], ["Si", 0.3333, 0.8333, 0.5043], ["Si", 0.1667, 1.0, 0.5043], ["Si", 0.3333, 0.3333, 0.5043], ["Si", 0.5, 0.6667, 0.5043], ["Si", 0.5, 0.1667, 0.5043], ["Si", 0.6667, 0.5, 0.5043], ["Si", 0.8333, 0.8333, 0.5043], ["Si", 0.6667, 1.0, 0.5043], ["Si", 0.8333, 0.3333, 0.5043], ["Si", 0.0, 0.6667, 0.5043], ["Si", 0.0, 0.1667, 0.5043], ["C", 0.1667, 0.6667, 0.4901], ["C", 0.3333, 0.0, 0.4901], ["C", 0.1667, 0.1667, 0.4901], ["C", 0.3333, 0.5, 0.4901], ["C", 0.5, 0.8333, 0.4901], ["C", 0.5, 0.3333, 0.4901], ["C", 0.6667, 0.6667, 0.4901], ["C", 0.8333, 0.0, 0.4901], ["C", 0.6667, 0.1667, 0.4901], ["C", 0.8333, 0.5, 0.4901], ["C", 0.0, 0.8333, 0.4901], ["C", 0.0, 0.3333, 0.4901], ["Si", 0.1667, 0.6667, 0.4475], ["Si", 0.3333, 0.0, 0.4475], ["Si", 0.1667, 0.1667, 0.4475], ["Si", 0.3333, 0.5, 0.4475], ["Si", 0.5, 0.8333, 0.4475], ["Si", 0.5, 0.3333, 0.4475], ["Si", 0.6667, 0.6667, 0.4475], ["Si", 0.8333, 0.0, 0.4475], ["Si", 0.6667, 0.1667, 0.4475], ["Si", 0.8333, 0.5, 0.4475], ["Si", 0.0, 0.8333, 0.4475], ["Si", 0.0, 0.3333, 0.4475], ["C", 1.0, 0.5, 0.4335], ["C", 0.1667, 0.8333, 0.4335], ["C", 0.0, 0.0, 0.4335], ["C", 0.1667, 0.3333, 0.4335], ["C", 0.3333, 0.6667, 0.4335], ["C", 0.3333, 0.1667, 0.4335], ["C", 0.5, 0.5, 0.4335], ["C", 0.6667, 0.8333, 0.4335], ["C", 0.5, 1.0, 0.4335], ["C", 0.6667, 0.3333, 0.4335], ["C", 0.8333, 0.6667, 0.4335], ["C", 0.8333, 0.1667, 0.4335], ["Si", 1.0, 0.5, 0.3908], ["Si", 0.1667, 0.8333, 0.3908], ["Si", 0.0, 0.0, 0.3908], ["Si", 0.1667, 0.3333, 0.3908], ["Si", 0.3333, 0.6667, 0.3908], ["Si", 0.3333, 0.1667, 0.3908], ["Si", 0.5, 0.5, 0.3908], ["Si", 0.6667, 0.8333, 0.3908], ["Si", 0.5, 1.0, 0.3908], ["Si", 0.6667, 0.3333, 0.3908], ["Si", 0.8333, 0.6667, 0.3908], ["Si", 0.8333, 0.1667, 0.3908], ["C", 0.1667, 0.6667, 0.3766], ["C", 0.3333, 0.0, 0.3766], ["C", 0.1667, 0.1667, 0.3766], ["C", 0.3333, 0.5, 0.3766], ["C", 0.5, 0.8333, 0.3766], ["C", 0.5, 0.3333, 0.3766], ["C", 0.6667, 0.6667, 0.3766], ["C", 0.8333, 0.0, 0.3766], ["C", 0.6667, 0.1667, 0.3766], ["C", 0.8333, 0.5, 0.3766], ["C", 0.0, 0.8333, 0.3766], ["C", 0.0, 0.3333, 0.3766], ["H", 0.1667, 0.6667, 0.3524], ["H", 0.3333, 0.0, 0.3524], ["H", 0.1667, 0.1667, 0.3524], ["H", 0.3333, 0.5, 0.3524], ["H", 0.5, 0.8333, 0.3524], ["H", 0.5, 0.3333, 0.3524], ["H", 0.6667, 0.6667, 0.3524], ["H", 0.8333, 0.0, 0.3524], ["H", 0.6667, 0.1667, 0.3524], ["H", 0.8333, 0.5, 0.3524], ["H", 0.0, 0.8333, 0.3524], ["H", 0.0, 0.3333, 0.3524], ["Si", 0.9991, 0.4994, 0.9997], ["Si", 0.1639, 0.8319, 0.0007], ["Si", 0.0069, 0.0012, 0.0013], ["Si", 0.1676, 0.3334, 0.9998], ["Si", 0.3321, 0.6669, 0.9999], ["Si", 0.3378, 0.1706, 0.0007], ["Si", 0.4987, 0.5039, 0.9989], ["Si", 0.6685, 0.8373, 0.9975], ["Si", 0.4976, 0.9979, 0.9981], ["Si", 0.6681, 0.3373, 0.9989], ["Si", 0.8298, 0.6656, 0.0014], ["Si", 0.8322, 0.1669, 0.9983], ["C", 0.1654, 0.6661, 0.0142], ["C", 0.3327, 0.9995, 0.0137], ["C", 0.1695, 0.1686, 0.0148], ["C", 0.3316, 0.5004, 0.0144], ["C", 0.5004, 0.8333, 0.0134], ["C", 0.5026, 0.3378, 0.0138], ["C", 0.6644, 0.6692, 0.0137], ["C", 0.8363, 0.0019, 0.0126], ["C", 0.6648, 0.166, 0.0128], ["C", 0.8333, 0.5006, 0.0146], ["C", 0.9983, 0.8315, 0.0153], ["C", 0.9986, 0.3313, 0.0135], ["Si", 0.1665, 0.6665, 0.0566], ["Si", 0.3338, 0.0, 0.0563], ["Si", 0.1675, 0.1676, 0.0569], ["Si", 0.3333, 0.5004, 0.0565], ["Si", 0.5006, 0.8335, 0.056], ["Si", 0.5012, 0.3349, 0.0563], ["Si", 0.6659, 0.6676, 0.0562], ["Si", 0.8339, 0.0007, 0.0559], ["Si", 0.6664, 0.1666, 0.0558], ["Si", 0.8336, 0.5002, 0.0566], ["Si", 0.9999, 0.833, 0.0572], ["Si", 0.9997, 0.3328, 0.0562], ["C", 0.1667, 0.5, 0.0708], ["C", 0.3333, 0.8333, 0.0708], ["C", 0.1667, 1.0, 0.0708], ["C", 0.3333, 0.3333, 0.0708], ["C", 0.5, 0.6667, 0.0708], ["C", 0.5, 0.1667, 0.0708], ["C", 0.6667, 0.5, 0.0708], ["C", 0.8333, 0.8333, 0.0708], ["C", 0.6667, 1.0, 0.0708], ["C", 0.8333, 0.3333, 0.0708], ["C", 0.0, 0.6667, 0.0708], ["C", 0.0, 0.1667, 0.0708], ["Si", 0.1667, 0.5, 0.1135], ["Si", 0.3333, 0.8333, 0.1135], ["Si", 0.1667, 1.0, 0.1135], ["Si", 0.3333, 0.3333, 0.1135], ["Si", 0.5, 0.6667, 0.1135], ["Si", 0.5, 0.1667, 0.1135], ["Si", 0.6667, 0.5, 0.1135], ["Si", 0.8333, 0.8333, 0.1135], ["Si", 0.6667, 1.0, 0.1135], ["Si", 0.8333, 0.3333, 0.1135], ["Si", 0.0, 0.6667, 0.1135], ["Si", 0.0, 0.1667, 0.1135], ["C", 0.1667, 0.6667, 0.1277], ["C", 0.3333, 0.0, 0.1277], ["C", 0.1667, 0.1667, 0.1277], ["C", 0.3333, 0.5, 0.1277], ["C", 0.5, 0.8333, 0.1277], ["C", 0.5, 0.3333, 0.1277], ["C", 0.6667, 0.6667, 0.1277], ["C", 0.8333, 0.0, 0.1277], ["C", 0.6667, 0.1667, 0.1277], ["C", 0.8333, 0.5, 0.1277], ["C", 0.0, 0.8333, 0.1277], ["C", 0.0, 0.3333, 0.1277], ["Si", 0.1667, 0.6667, 0.1703], ["Si", 0.3333, 0.0, 0.1703], ["Si", 0.1667, 0.1667, 0.1703], ["Si", 0.3333, 0.5, 0.1703], ["Si", 0.5, 0.8333, 0.1703], ["Si", 0.5, 0.3333, 0.1703], ["Si", 0.6667, 0.6667, 0.1703], ["Si", 0.8333, 0.0, 0.1703], ["Si", 0.6667, 0.1667, 0.1703], ["Si", 0.8333, 0.5, 0.1703], ["Si", 0.0, 0.8333, 0.1703], ["Si", 0.0, 0.3333, 0.1703], ["C", 1.0, 0.5, 0.1844], ["C", 0.1667, 0.8333, 0.1844], ["C", 0.0, 0.0, 0.1844], ["C", 0.1667, 0.3333, 0.1844], ["C", 0.3333, 0.6667, 0.1844], ["C", 0.3333, 0.1667, 0.1844], ["C", 0.5, 0.5, 0.1844], ["C", 0.6667, 0.8333, 0.1844], ["C", 0.5, 1.0, 0.1844], ["C", 0.6667, 0.3333, 0.1844], ["C", 0.8333, 0.6667, 0.1844], ["C", 0.8333, 0.1667, 0.1844], ["Si", 1.0, 0.5, 0.2271], ["Si", 0.1667, 0.8333, 0.2271], ["Si", 0.0, 0.0, 0.2271], ["Si", 0.1667, 0.3333, 0.2271], ["Si", 0.3333, 0.6667, 0.2271], ["Si", 0.3333, 0.1667, 0.2271], ["Si", 0.5, 0.5, 0.2271], ["Si", 0.6667, 0.8333, 0.2271], ["Si", 0.5, 1.0, 0.2271], ["Si", 0.6667, 0.3333, 0.2271], ["Si", 0.8333, 0.6667, 0.2271], ["Si", 0.8333, 0.1667, 0.2271], ["C", 0.1667, 0.6667, 0.2413], ["C", 0.3333, 0.0, 0.2413], ["C", 0.1667, 0.1667, 0.2413], ["C", 0.3333, 0.5, 0.2413], ["C", 0.5, 0.8333, 0.2413], ["C", 0.5, 0.3333, 0.2413], ["C", 0.6667, 0.6667, 0.2413], ["C", 0.8333, 0.0, 0.2413], ["C", 0.6667, 0.1667, 0.2413], ["C", 0.8333, 0.5, 0.2413], ["C", 0.0, 0.8333, 0.2413], ["C", 0.0, 0.3333, 0.2413], ["H", 0.1667, 0.6667, 0.2654], ["H", 0.3333, 0.0, 0.2654], ["H", 0.1667, 0.1667, 0.2654], ["H", 0.3333, 0.5, 0.2654], ["H", 0.5, 0.8333, 0.2654], ["H", 0.5, 0.3333, 0.2654], ["H", 0.6667, 0.6667, 0.2654], ["H", 0.8333, 0.0, 0.2654], ["H", 0.6667, 0.1667, 0.2654], ["H", 0.8333, 0.5, 0.2654], ["H", 0.0, 0.8333, 0.2654], ["H", 0.0, 0.3333, 0.2654], ["O", 0.7816, 0.7336, 0.7586], ["Hf", 0.3255, 0.486, 0.9351], ["O", 0.7089, 0.4682, 0.8775], ["O", 0.6185, 0.9185, 0.8091], ["O", 0.6228, 0.32, 0.8228], ["Hf", 0.2539, 0.5, 0.8037], ["O", 0.3214, 0.6568, 0.6531], ["O", 0.1507, 0.8232, 0.9637], ["Sn", 0.6173, 0.248, 0.8674], ["O", 0.2578, 0.9781, 0.9124], ["O", 0.409, 0.199, 0.8716], ["O", 0.4608, 0.5708, 0.7871], ["Sn", 0.9943, 0.8379, 0.6822], ["O", 0.1652, 0.8515, 0.6551], ["Hf", 0.854, 0.6052, 0.7444], ["O", 0.5259, 0.4082, 0.7584], ["O", 0.9614, 0.563, 0.8339], ["Hf", 0.9316, 0.5944, 0.8784], ["Hf", 0.2616, 0.7746, 0.9285], ["O", 0.208, 0.387, 0.7608], ["O", 0.5153, 0.1641, 0.7081], ["O", 0.8145, 0.2124, 0.7195], ["O", 0.8255, 0.7347, 0.8941], ["Hf", 0.5625, 0.3684, 0.6879], ["O", 0.0073, 0.4673, 0.7271], ["O", 0.173, 0.0173, 0.7018], ["Sn", 0.4104, 0.8611, 0.7973], ["O", 0.2313, 0.5783, 0.9114], ["O", 0.5629, 0.6647, 0.7142], ["O", 0.7726, 0.2205, 0.7735], ["O", 0.9199, 0.4267, 0.8975], ["Hf", 0.4513, 0.7433, 0.6878], ["O", 0.0396, 0.6958, 0.9166], ["Hf", 0.8285, 0.3396, 0.9365], ["O", 0.3541, 0.1832, 0.9643], ["O", 0.2505, 0.2912, 0.9094], ["Sn", 0.9464, 0.3316, 0.6863], ["O", 0.2613, 0.9069, 0.8181], ["O", 0.9978, 0.9014, 0.7983], ["O", 0.0404, 0.8244, 0.8569], ["Hf", 0.9629, 0.8052, 0.9369], ["O", 0.2981, 0.5841, 0.7151], ["Hf", 0.5954, 0.4785, 0.7993], ["O", 0.663, 0.176, 0.9091], ["Sn", 0.6772, 0.9948, 0.8518], ["O", 0.8707, 0.0025, 0.8338], ["Sn", 0.0795, 0.1066, 0.8111], ["O", 0.3676, 0.3411, 0.7071], ["Hf", 0.9838, 0.2822, 0.7541], ["O", 0.4914, 0.9822, 0.9613], ["O", 0.9889, 0.4846, 0.9633], ["O", 0.7753, 0.2162, 0.8461], ["Sn", 0.2093, 0.1206, 0.9335], ["O", 0.0198, 0.722, 0.7143], ["O", 0.293, 0.6811, 0.7718], ["Hf", 0.1867, 0.2049, 0.6858], ["O", 0.0302, 0.3993, 0.7955], ["O", 0.4736, 0.9801, 0.6538], ["Hf", 0.9319, 0.9374, 0.8729], ["O", 0.8468, 0.6846, 0.6554], ["O", 0.32, 0.6598, 0.9629], ["O", 0.6822, 0.3485, 0.9624], ["O", 0.9985, 0.4905, 0.6569], ["O", 0.3418, 0.1712, 0.6556], ["Hf", 0.7783, 0.8728, 0.7903], ["Hf", 0.2799, 0.9711, 0.8652], ["O", 0.8428, 0.1751, 0.6558], ["O", 0.0184, 0.013, 0.6555], ["O", 0.7914, 0.4989, 0.7841], ["O", 0.02, 0.9975, 0.9119], ["O", 0.0351, 0.9952, 0.9649], ["O", 0.6302, 0.8061, 0.6561], ["O", 0.4655, 0.8344, 0.9107], ["Hf", 0.8241, 0.3535, 0.8081], ["O", 0.6624, 0.3252, 0.6547], ["Hf", 0.3519, 0.0056, 0.6851], ["O", 0.1395, 0.0976, 0.8561], ["Hf", 0.4093, 0.4952, 0.7417], ["O", 0.4904, 0.4545, 0.841], ["O", 0.6075, 0.9379, 0.7045], ["Hf", 0.6417, 0.9837, 0.9304], ["O", 0.9566, 0.0982, 0.777], ["O", 0.0557, 0.2461, 0.71], ["O", 0.7317, 0.4928, 0.7105], ["O", 0.3223, 0.8306, 0.7064], ["Hf", 0.3567, 0.6678, 0.8722], ["Hf", 0.3072, 0.3244, 0.8633], ["O", 0.1756, 0.33, 0.963], ["O", 0.2346, 0.4635, 0.8526], ["Hf", 0.1802, 0.6684, 0.7337], ["Sn", 0.7517, 0.8588, 0.715], ["O", 0.2505, 0.2953, 0.815], ["O", 0.4489, 0.5366, 0.8935], ["O", 0.577, 0.7723, 0.8613], ["O", 0.8247, 0.6702, 0.9647], ["O", 0.3323, 0.6978, 0.8273], ["O", 0.4977, 0.0194, 0.8568], ["O", 0.2453, 0.7758, 0.8786], ["O", 0.8193, 0.1668, 0.9602], ["O", 0.7064, 0.9321, 0.7542], ["Sn", 0.6267, 0.078, 0.7382], ["Sn", 0.0498, 0.7538, 0.8116], ["O", 0.7272, 0.686, 0.8232], ["O", 0.055, 0.6968, 0.7693], ["O", 0.1628, 0.3257, 0.654], ["O", 0.7759, 0.9934, 0.8915], ["O", 0.6765, 0.8595, 0.9608], ["Hf", 0.6319, 0.6158, 0.8667], ["O", 0.4863, 0.5138, 0.9626], ["O", 0.5137, 0.4818, 0.6557], ["O", 0.4561, 0.9992, 0.7644]]}, "definitions": "The barrier for holes is the channel's valence edge less the insulator's, and that for electrons is the insulator's conduction edge less the channel's. By our own rule, the glass's valence edge passes over one filled level for every 20 anions, which in oxides usually puts it 0.2 to 0.7 eV under the highest, and with nitrogen can put it further. Its conduction edge passes over up to as many empty levels that are spread over fewer than ten atoms.", "run_times": ["r²SCAN and HSE06 on the channel's crystal (8 atoms): 8 s on 16 vCPUs (Intel Xeon).", "melt, quench and vibrations of the glass with PET-MAD, 6 runs (102 atoms): 1,607 to 2,035 s each on 4 vCPUs (AMD EPYC).", "r²SCAN relaxation of the glass in the DFT code, 6 runs (102 atoms): 215 to 489 s each on 16 vCPUs (AMD EPYC, Intel Xeon).", "levels of the glass in the DFT code, once with HSE06 and twice with dielectric-dependent PBE0, 6 runs (102 atoms): 404 to 1,233 s each on 16 vCPUs (AMD EPYC, Intel Xeon).", "melt and quench of the insulator on the channel with PET-MAD, 10 runs (279 atoms): 1,294 to 2,071 s each on 16 vCPUs (AMD EPYC).", "r²SCAN relaxation of the stack in the DFT code, 10 runs (375 atoms): 292 to 770 s each on 16 vCPUs (AMD EPYC, Intel Xeon)."]}